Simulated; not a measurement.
{"formula": "Tl8PaSe6", "space_group": "R-3", "property": "effective masses", "method": {"name": "r²SCAN+rVV10 without spin–orbit coupling or phonons, as the bare bands' conductivity masses, averaged over each edge's carriers at 300 K", "program": "The DFT code and BoltzTraP2 26.3.1", "known_error": "We have no test on magnets or on bands as narrow as its holes', whose masses depend strongly on the functional, and whose real carriers often hop as small polarons."}, "notes": ["A carrier's mass is the harmonic mean over directions.", "The distance to the next band is the least at one k-point, among the states within 0.1 eV of the edge.", "A density-of-states mass is that of one band with both spins which would hold as many carriers.", "The moments are held in their order, which a real crystal may have lost at 300 K. Another order, even of nearly the same energy, can halve or double a heavy mass.", "Values are capped at 50 mₑ. A heavier mass is only rough, and the interpolation's noise can make it far too light.", "In reality an actinide's 5f bands are much changed by spin–orbit coupling and by correlation, which are left out, so the figures for any edge that is made of them are only a rough guide.", "Coordinates of k are in the reciprocal axes of the conventional cell.", "The remaining notes are on the crystal's structure and ground state.", "Few compounds of Pa have been made, so a missing competing phase is likelier than usual.", "A partly filled 5f shell has several states in r²SCAN, and a calculation can end in one that is up to 0.1 eV per atom above the lowest, with another gap and another ranking of the magnetic orders.", "r²SCAN puts the filled 5f levels of protactinium too high and the empty ones too low, so the real gap may be much wider than r²SCAN's.", "The ground state's two gaps alone don't show whether spin–orbit coupling has inverted the bands.", "With spin–orbit coupling a gap in r²SCAN+rVV10 is usually too narrow, unless the bands are inverted, so it needn't be nearer the real one than the gap without.", "r²SCAN+rVV10 can choose the wrong magnetic order, or give one to a crystal that really has none."], "caution": "Some of these results are doubtful; see the notes after them.", "values": {"electron_mass_mₑ": 0.41, "electron_masses_by_direction_mₑ": {"in the ab plane": 0.37, "along c": 0.54}, "electron_density_of_states_mass_mₑ": 0.65, "effective_density_of_conduction_states_at_300_K_per_cm3": 1.3e+19, "conduction_bottom_at": "zone-boundary point k = (0.5, 0, 0.5)", "distance_to_the_next_conduction_band_of_its_spin_eV": 0.54, "distance_to_the_conduction_bottom_of_the_other_spin_eV": 0.04, "hole_mass_mₑ": "over 50", "hole_masses_by_direction_mₑ": {"in the ab plane": "over 50", "along c": 39}, "hole_density_of_states_mass_mₑ": 9.6, "effective_density_of_valence_states_at_300_K_per_cm3": 7.5e+20, "valence_top_at": "Γ", "distance_to_the_next_valence_band_of_its_spin_eV": 1.11, "distance_to_the_valence_top_of_the_other_spin_eV": 1.11}, "structure": {"cell": {"a": 7.678, "c": 28.05}, "sites": [["Tl", "6c", 0, 0, 0.3312], ["Tl", "18f", 0.0096, 0.3481, 0.8799], ["Pa", "3a", 0, 0, 0], ["Se", "18f", 0.0121, 0.3052, 0.0618]], "relaxed_in": "r²SCAN+rVV10", "starting_structure": "a calculated one from the Alexandria database"}, "ground_state": {"method": "r²SCAN+rVV10", "program": "dft", "energy_above_hull_meV_per_atom": 22, "magnetic_order": "ferromagnetic", "kind_of_order_is_decided_in_this_method": false}, "notes_on_the_results": {"notes": ["Spin–orbit coupling, which is left out, takes much of r²SCAN+rVV10's gap, so the real masses may be far from these, and even several times lighter.", "Holes, whose edge lies at Γ: 62 mₑ in the ab plane and 38.6 along c, with a harmonic mean of 51. Their density-of-states mass, that of one band with both spins which would hold as many carriers as all their valleys do, is 9.62 mₑ. At the edge's own wavevector, the next band of its spin lies 1.29 eV lower. Among the states within 0.1 eV of the edge, that vertical distance falls to about 1.11 eV. The other spin's edge lies about 1.11 eV lower.", "The gap of these bands, 0.25 eV, is well under HSE06's, 1.50, so their edges may be other states than the real ones, or have other shapes.", "The remaining notes are on the crystal's structure and ground state.", "The ground state's moments on protactinium are the spins alone, without the orbital moments that spin–orbit coupling brings. The real moments on protactinium, and their order, may be quite different, or they may vanish.", "The magnetic order is undecided, since the lowest states are too close to rank with confidence. The spins lie 7.7 Å or more apart and hardly couple, so they would be paramagnetic at all but the lowest temperatures."]}, "run_times": {"this_property": ["r²SCAN+rVV10 single point with band energies, 6 runs (15 atoms, 98 k-points, spin-polarised): from 43 s (bands at 24 k-points) to 2.3 min (bands at 320 k-points) on 16 vCPUs (Intel Xeon), summing to 8.9 min.", "BoltzTraP2, band interpolation and Boltzmann transport (15 atoms, 5 bands, 593 irreducible k-points): 13 s on 4 vCPUs (Intel Xeon).", "Together these used 2.4 vCPU-hours."]}}